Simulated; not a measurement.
{"formula": "Y3ZrO", "space_group": "Pm-3m", "property": "orbital make-up of the electronic states", "method": {"name": "r²SCAN, with Löwdin's projections of the states", "program": "our DFT code", "known_error": "In our tests on 61 crystals, our DFT code and VASP agreed within 0.05 eV on a centre and 1 point on a share nine times in ten, but another choice of orbitals often changes a share by 10 to 60% of itself, and typically moves a centre by 0.1 eV, or by 0.3 for an early metal's d and 0.7 for a metal's p."}, "notes": ["Our DFT code projects the states on free atoms' orbitals, made orthogonal by Löwdin's method, and our own script averages over energy, so counts and shares are approximate.", "A shell's centre is the mean energy of the middle 80% of its filled states, over all its element's atoms, and its marks are the means around their 10% and 90% points. Its count includes its share of the bonds, so a formally empty shell has one too.", "What a shell has below the lowest energy that is counted, as in the 2s bands of N, O and F, is left out, so its count can be short.", "Energies are from the Fermi level, and states are counted down to −12 eV. A shell may have gaps between its marks, so its centre is a mean and needn't be a level. Weight in a distant band can pull a mark far out, and the centre too.", "Densities of states are of both spins, and are converged to about 5%, except beside narrow peaks and in dips. Those at the Fermi level are averaged over about 0.1 eV, so beside a steep edge they take in its tail.", "The rest of the states lies in shells that aren't named, such as most elements' outer s, or in no orbital, as between the atoms. Most metals' empty p shells aren't projected on, so their neighbours' counts and shares take in part of that weight.", "The d shell of Y is wide enough to take in part of the neighbours' states, so its weight in the filled states and at the Fermi level can be too high.", "The remaining notes are on the crystal's structure and ground state.", "r²SCAN can give a metal moments that are too large, or that the real one lacks, and can choose the wrong order."], "caution": "The crystal's structure or ground state is in some doubt; see the notes after the results.", "values": {"filled_shells": {"Y 4d": {"electrons_per_atom": 2.0, "centre_eV": -1.56, "lower_mark_eV": -5.3, "upper_mark_eV": -0.3}, "Zr 4d": {"electrons_per_atom": 2.9, "centre_eV": -1.11, "lower_mark_eV": -1.9, "upper_mark_eV": -0.3}, "O 2p": {"electrons_per_atom": 4.9, "centre_eV": -5.74, "lower_mark_eV": -6.4, "upper_mark_eV": -4.9}}, "states_at_the_fermi_level_per_eV_per_atom": 0.73, "mean_states_per_eV_per_atom_in_ranges_from_the_fermi_level": {"−1.5 to 0 eV": 0.9, "−0.3 to 0 eV": 0.67, "0 to 0.3 eV": 0.84, "0 to 1.5 eV": 0.86}, "shares_at_the_fermi_level_percent": {"Y 4d": 64, "Zr 4d": 26, "O 2p": 1, "the rest": 9}, "states_at_the_fermi_level_per_eV_per_atom_of_its_element": {"Y 4d": 0.77, "Zr 4d": 0.95, "O 2p": 0.026}}, "structure": {"cell": {"a": 4.886}, "sites": [["Y", "3c", 0, 0.5, 0.5], ["Zr", "1a", 0, 0, 0], ["O", "1b", 0.5, 0.5, 0.5]], "relaxed_in": "r²SCAN", "starting_structure": "a calculated one from the Alexandria database"}, "ground_state": {"method": "r²SCAN", "program": "our DFT code", "energy_above_hull_meV_per_atom": 127, "magnetic_order": "antiferromagnetic"}, "notes_on_the_results": {"notes": ["Within 1.5 eV of the Fermi level the density of states, per eV and atom and averaged over about 0.1 eV, is highest (1.27) at the upper end of that range. Within 1.5 eV of the Fermi level it is lowest (0.60) at +1.10 eV.", "The remaining notes are on the crystal's structure and ground state.", "In its magnetic order, a distortion strains the crystal by up to 2.9%, which is averaged out in the structure that is given."]}, "run_times": {"this_property": ["Our DFT code, r²SCAN single point with density of states (10 atoms, 196 k-points, 1,183-point k-mesh for the density of states, spin-polarised): 19 s on 16 vCPUs (AMD EPYC)."]}}